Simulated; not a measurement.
{"formula": "Mn2Sc2O7", "space_group": "Fd-3m", "property": "shifts of the vibrations at Γ with pressure", "method": {"name": "harmonic modes at Γ, from force constants by displacements in r²SCAN+U, in cells with 2% less and more volume, with the shape and atoms relaxed, in the same magnetic order", "program": "The DFT code, with our own scripts for the modes and their slopes", "known_error": "We haven't tested a magnet's slopes against measurement, but in 14 insulators without moments, half of 62 measured slopes, all under 10 cm⁻¹ per GPa, were met within 0.4."}, "notes": ["A Grüneisen parameter is −d ln ν/d ln V, and a slope is that times the frequency over the bulk modulus, both at zero pressure and 0 K.", "In our tests, two codes' Grüneisen parameters differed by up to 0.15 for lines above 170 cm⁻¹, and mostly by up to 0.4 for those from 90 to 150, and none under 90 was compared. For a line near 90 cm⁻¹ that pressure softens fast, they were −5.9 and −4.4.", "Polar modes are taken at their transverse frequencies.", "The remaining notes are on the crystal's structure and ground state.", "In our tests on oxides, the gap in r²SCAN with a U missed measured ones by 0.5 eV on average, and was about as often too wide as too narrow.", "r²SCAN+U can choose the wrong magnetic order, or give one to a crystal that really has none."], "caution": "Some of these results are doubtful; see the notes after them.", "structure": {"origin_choice": 2, "cell": {"a": 9.59}, "sites": [["Mn", "16c", 0, 0, 0], ["Sc", "16d", 0.5, 0.5, 0.5], ["O", "8b", 0.375, 0.375, 0.375], ["O", "48f", 0.3351, 0.125, 0.125]], "relaxed_in": "r²SCAN+U (U = 1.7 eV on Mn)", "starting_structure": "a calculated one from the Materials Project"}, "values": {"highest_mode_slope_cm-1_per_GPa": 5.2, "highest_mode_gruneisen_parameter": 1.5, "least_gruneisen_parameter_of_modes_from_50_cm-1": 0.58, "modes": [{"frequency_cm-1": 53, "symmetry": "T2u", "allowed_in": "neither Raman nor infrared", "gruneisen_parameter": 32.9, "slope_cm-1_per_GPa": 7.7, "kinetic_energy_and_motion": "Sc 100%"}, {"frequency_cm-1": 148, "symmetry": "T1u", "allowed_in": "infrared", "gruneisen_parameter": 5.2, "slope_cm-1_per_GPa": 3.4, "kinetic_energy_and_motion": "Sc 63%, Mn 22%"}, {"frequency_cm-1": 161, "symmetry": "Eu", "allowed_in": "neither Raman nor infrared", "gruneisen_parameter": 2.4, "slope_cm-1_per_GPa": 1.7, "kinetic_energy_and_motion": "Sc 82%, Mn 15%"}, {"frequency_cm-1": 245, "symmetry": "T1u", "allowed_in": "infrared", "gruneisen_parameter": 0.97, "slope_cm-1_per_GPa": 1.1, "kinetic_energy_and_motion": "Sc 80%"}, {"frequency_cm-1": 248, "symmetry": "T2u", "allowed_in": "neither Raman nor infrared", "gruneisen_parameter": 1.12, "slope_cm-1_per_GPa": 1.2, "kinetic_energy_and_motion": "Mn 81%, O 19%"}, {"frequency_cm-1": 258, "symmetry": "T1g", "allowed_in": "neither Raman nor infrared", "gruneisen_parameter": 1.53, "slope_cm-1_per_GPa": 1.8, "kinetic_energy_and_motion": "O 100%"}, {"frequency_cm-1": 267, "symmetry": "Eu", "allowed_in": "neither Raman nor infrared", "gruneisen_parameter": 1.71, "slope_cm-1_per_GPa": 2.0, "kinetic_energy_and_motion": "O 59%, Mn 28%"}, {"frequency_cm-1": 293, "symmetry": "T1u", "allowed_in": "infrared", "gruneisen_parameter": 1.43, "slope_cm-1_per_GPa": 1.9, "kinetic_energy_and_motion": "O 73%, Mn 26%"}, {"frequency_cm-1": 334, "symmetry": "T2g", "allowed_in": "Raman", "gruneisen_parameter": 1.63, "slope_cm-1_per_GPa": 2.4, "kinetic_energy_and_motion": "O 100%"}, {"frequency_cm-1": 346, "symmetry": "T1u", "allowed_in": "infrared", "gruneisen_parameter": 0.66, "slope_cm-1_per_GPa": 1.0, "kinetic_energy_and_motion": "O 53%, Mn 39%"}, {"frequency_cm-1": 365, "symmetry": "A2u", "allowed_in": "neither Raman nor infrared", "gruneisen_parameter": 2.45, "slope_cm-1_per_GPa": 4.0, "kinetic_energy_and_motion": "Mn 42%, O 38%, Sc 20%"}, {"frequency_cm-1": 370, "symmetry": "T2u", "allowed_in": "neither Raman nor infrared", "gruneisen_parameter": 1.23, "slope_cm-1_per_GPa": 2.0, "kinetic_energy_and_motion": "O 85%"}, {"frequency_cm-1": 392, "symmetry": "Eg", "allowed_in": "Raman", "gruneisen_parameter": 1.58, "slope_cm-1_per_GPa": 2.8, "kinetic_energy_and_motion": "O 100%"}, {"frequency_cm-1": 433, "symmetry": "T1u", "allowed_in": "infrared", "gruneisen_parameter": 2.14, "slope_cm-1_per_GPa": 4.1, "kinetic_energy_and_motion": "O 66%, Sc 17%, Mn 17%"}, {"frequency_cm-1": 445, "symmetry": "T2g", "allowed_in": "Raman", "gruneisen_parameter": 1.44, "slope_cm-1_per_GPa": 2.8, "kinetic_energy_and_motion": "O 100%"}, {"frequency_cm-1": 463, "symmetry": "A2u", "allowed_in": "neither Raman nor infrared", "gruneisen_parameter": 0.58, "slope_cm-1_per_GPa": 1.2, "kinetic_energy_and_motion": "Mn 57%, Sc 25%, O 18%"}, {"frequency_cm-1": 520, "symmetry": "A1g", "allowed_in": "Raman", "gruneisen_parameter": 1.2, "slope_cm-1_per_GPa": 2.8, "kinetic_energy_and_motion": "O 100%"}, {"frequency_cm-1": 525, "symmetry": "T1u", "allowed_in": "infrared", "gruneisen_parameter": 1.55, "slope_cm-1_per_GPa": 3.6, "kinetic_energy_and_motion": "O 61%, Mn 37%; stretches Mn–O"}, {"frequency_cm-1": 526, "symmetry": "A2u", "allowed_in": "neither Raman nor infrared", "gruneisen_parameter": 0.79, "slope_cm-1_per_GPa": 1.8, "kinetic_energy_and_motion": "Sc 55%, O 43%"}, {"frequency_cm-1": 559, "symmetry": "Eu", "allowed_in": "neither Raman nor infrared", "gruneisen_parameter": 1.29, "slope_cm-1_per_GPa": 3.2, "kinetic_energy_and_motion": "Mn 57%, O 38%; stretches Mn–O"}, {"frequency_cm-1": 578, "symmetry": "T2g", "allowed_in": "Raman", "gruneisen_parameter": 1.25, "slope_cm-1_per_GPa": 3.2, "kinetic_energy_and_motion": "O 100%"}, {"frequency_cm-1": 622, "symmetry": "T1u", "allowed_in": "infrared", "gruneisen_parameter": 1.52, "slope_cm-1_per_GPa": 4.2, "kinetic_energy_and_motion": "O 84%; stretches Mn–O"}, {"frequency_cm-1": 649, "symmetry": "T1g", "allowed_in": "neither Raman nor infrared", "gruneisen_parameter": 1.65, "slope_cm-1_per_GPa": 4.7, "kinetic_energy_and_motion": "O 100%; stretches Mn–O"}, {"frequency_cm-1": 698, "symmetry": "T2u", "allowed_in": "neither Raman nor infrared", "gruneisen_parameter": 1.63, "slope_cm-1_per_GPa": 5.0, "kinetic_energy_and_motion": "O 96%; stretches Mn–O"}, {"frequency_cm-1": 783, "symmetry": "T2g", "allowed_in": "Raman", "gruneisen_parameter": 1.5, "slope_cm-1_per_GPa": 5.2, "kinetic_energy_and_motion": "O 100%; stretches Mn–O"}], "bulk_modulus_GPa": 226}, "ground_state": {"method": "r²SCAN+U", "program": "dft", "energy_above_hull_meV_per_atom": 0, "magnetic_order": "ferromagnetic"}, "notes_on_the_results": {"notes": ["The line at 53 cm⁻¹ would turn imaginary within the range of volume, so its slope holds only close to the relaxed crystal.", "A separate calculation of its harmonic spectrum, by frozen waves, found no imaginary mode at its own wavevectors."]}, "run_times": {"this_property": ["r²SCAN+U relaxation in a fixed cell, 3 runs (22 atoms, 6×6×6 k-mesh, spin-polarised): from 7 s (1 step) to 16 s (3 steps) on 16 vCPUs (AMD EPYC), summing to 35 s.", "r²SCAN+U finite-difference Γ-point phonons with their ground state, 3 runs (22 atoms, 4×4×4 k-mesh, spin-polarised): 64 s to 1.8 min each on 16 vCPUs (Intel Xeon), summing to 4.2 min.", "Together these used 76 vCPU-minutes."]}}